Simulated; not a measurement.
{"formula": "NbFe4Pt", "space_group": "F-43m", "property": "plasma frequency and Fermi velocity", "method": {"name": "r²SCAN", "program": "The DFT code and BoltzTraP2 26.3.1", "known_error": "In our tests on 28 metals, its plasma frequencies missed the measured ones by 13% in the median and were mostly too high, most of all in the magnets Fe and FeSn, at 1.7 and 2.6 times the measured."}, "notes": ["BoltzTraP2 interpolated the bands from 104 irreducible k-points. The sums over the Fermi surface are at 300 K, without spin–orbit coupling. The plasma frequency is Drude's, unscreened. All electrons are taken to have one mean free path λ, which isn't calculated. Correlations that make electrons heavier are left out.", "These are the figures of the magnetic order that is given, and can change much with that order.", "The remaining notes are on the crystal's structure and ground state.", "r²SCAN puts the magnetic metals Cr, Fe and Co too low in energy beside many of their compounds, so one that has been made can seem unstable, most of all where that element is among its competing phases.", "r²SCAN can give a metal moments that are too large, or that the real one lacks, and can choose the wrong order."], "values": {"plasma_frequency_eV": 2.88, "rms_fermi_velocity_1e5_m_per_s": 3.78, "resistivity_times_mean_free_path_1e-16_ohm_m2": 24.0, "spin_polarisation_of_current_percent": 46}, "structure": {"cell": {"a": 6.804}, "sites": [["Nb", "4a", 0, 0, 0], ["Fe", "16e", 0.6258, 0.6258, 0.6258], ["Pt", "4c", 0.25, 0.25, 0.25]], "relaxed_in": "r²SCAN", "starting_structure": "a calculated one from the Open Quantum Materials Database"}, "ground_state": {"method": "r²SCAN", "program": "dft", "energy_above_hull_meV_per_atom": 48, "magnetic_order": "ferrimagnetic"}, "notes_on_the_results": {"notes": ["The mean plasma frequency is 2.47 eV for the majority spin and 1.49 eV for the minority spin, which add in squares. In these sums the two spins have 0.17 and 0.12 states per eV and atom, with root-mean-square velocities of 4.20 and 3.06 × 10⁵ m/s. With one relaxation time, the current's spin polarisation is 46%, in favour of the majority spin."]}, "run_times": {"this_property": ["r²SCAN single point with band energies, 2 runs (6 atoms, 10×10×10 k-mesh, spin-polarised): 20 s (bands at 45 k-points) and 27 s (bands at 104 k-points) on 4 vCPUs (AMD EPYC).", "r²SCAN single point with band energies (6 atoms, 10×10×10 k-mesh, bands at 320 k-points, spin-polarised): 14 s on 16 vCPUs (AMD EPYC).", "BoltzTraP2, band interpolation and Boltzmann transport, 2 runs (6 atoms, 13 bands): 7 s (45 irreducible k-points) and 8 s (104 irreducible k-points) on 4 vCPUs (AMD EPYC).", "Together these used 7.9 vCPU-minutes."]}}